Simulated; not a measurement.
{"formula": "Rb2MoOBr5", "space_group": "I4mm", "property": "a calculation that gave no result", "of": {"calculation": "magnetocrystalline anisotropy", "settings": {"functional": "r2SCAN", "self-consistent": false}}, "method": {"name": "magnetocrystalline anisotropy, for the crystal as relaxed in r²SCAN+U+rVV10 (U = 2.7 eV on Mo)", "program": "dft"}, "notes": ["The remaining notes are on the crystal's structure and ground state.", "r²SCAN+U+rVV10 can choose the wrong magnetic order, or give one to a crystal that really has none.", "A U can give moments to a compound with one d electron that really has none, as it does the metal SrVO₃, and VO₂, whose ions really pair."], "caution": "The crystal's structure or ground state is in some doubt; see the notes after the results.", "structure": {"cell": {"a": 7.427, "c": 9.984}, "sites": [["Rb", "4b", 0, 0.5, 0], ["Mo", "2a", 0, 0, 0.2273], ["O", "2a", 0, 0, 0.0592], ["Br", "2a", 0, 0, 0.4983], ["Br", "8c", 0.2436, 0.2436, 0.2505]], "relaxed_in": "r²SCAN+U+rVV10 (U = 2.7 eV on Mo)", "starting_structure": "a guess, made by putting other elements into another crystal's structure, and relaxing or resizing it with learned potentials"}, "ground_state": {"method": "r²SCAN+U+rVV10", "program": "dft", "energy_above_hull_meV_per_atom": 13, "magnetic_order": "antiferromagnetic"}, "notes_on_the_results": {"notes": ["The anisotropy is not settled, since the spins' response to spin–orbit coupling could not be solved in second variation. Self-consistent runs, which don't need that response, weren't made.", "The remaining notes are on the crystal's structure and ground state.", "The gap in r²SCAN+U+rVV10 may be too narrow, but a U on Mo or W can also open a gap in a crystal that is really a metal."]}, "run_times": {"this_calculation": ["r²SCAN single point with force-theorem magnetic anisotropy, stopped by an error (18 atoms, 32 k-points, spin-polarised): 2.5 min on 16 vCPUs (Intel Xeon).", "r²SCAN single point (18 atoms, 32 k-points, spin-polarised): 96 s on 4 vCPUs (Intel Xeon).", "pymatgen, Ewald sums of magnetic dipoles: 1 s on 4 vCPUs (AMD EPYC).", "Together these used 46 vCPU-minutes."]}}